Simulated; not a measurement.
{"formula": "Sc6NiAl2", "space_group": "P-62m", "property": "Bader charges", "method": {"name": "r²SCAN, with Bader's analysis of the density", "program": "our DFT code", "known_error": "In our tests on over 100 crystals, our DFT code's and VASP's mean charges of an element differed by 0.01 e in the median, and by about 0.3 e at most, in perchlorates, where our DFT code's match a calculation with all the electrons."}, "notes": ["A Bader charge is not an oxidation state: in a salt it's usually smaller, and in an alloy it also counts how the atoms share the space.", "Our own script averages the atoms' charges, and gives any maximum of the density on a bond between two like atoms of a non-metal or metalloid to those atoms.", "Electrons between the atoms, as in an electride, count as an atom's unless the density has a maximum there.", "The remaining notes are on the crystal's structure and ground state.", "r²SCAN can give a metal moments that are too large, or that the real one lacks, and can choose the wrong order."], "structure": {"cell": {"a": 7.993, "c": 3.418}, "sites": [["Sc", "3f", 0.398, 0, 0], ["Sc", "3g", 0.7549, 0, 0.5], ["Ni", "1a", 0, 0, 0], ["Al", "2d", "1/3", "2/3", 0.5]], "relaxed_in": "r²SCAN", "starting_structure": "a calculated one from the Open Quantum Materials Database"}, "values": {"mean_charges_e": {"Sc": 1.25, "Ni": -2.95, "Al": -2.27}, "mean_basin_volumes_Å3": {"Sc": 14.3, "Ni": 31.6, "Al": 35.9}}, "ground_state": {"method": "r²SCAN", "program": "our DFT code", "energy_above_hull_meV_per_atom": 23, "magnetic_order": "ferromagnetic"}, "run_times": {"this_property": ["Our DFT code, r²SCAN single point with Bader charges (9 atoms, 720 k-points, spin-polarised): 43 s on 16 vCPUs (AMD EPYC)."]}}